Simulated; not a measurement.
{"series": "The ions of RhHX2, in the gas", "what_changes": "the ligand X", "about": "These values are gathered from the members' own records, and the series may have further members that aren't given here. A pair of members is compared in the methods that have both. The methods disagree on it if two put it in opposite orders, each by more than any stated margin, and it's otherwise too close to tell if one is within that margin. Signs are counted likewise. A percentage is null where the mean size is within the margin. Agreement between methods doesn't show that they're right.", "quantities": [{"quantity": "the vertical ionisation energy, in eV", "methods_and_checks": ["Single points in PySCF, in a triple-zeta basis with diffuse functions (quadruple zeta for CCSD(T)), on ωB97X-D3(BJ) structures, with a shared spin–orbit shift and, unless the value is vertical, zero-point energy. A member may never have been made. The check that follows covers only the members that are marked as within it. On 24 measured vertical ionisation energies of transition metals' compounds (d⁰ and d¹⁰ halides and oxides, metallocenes and two carbonyls), ωB97M-V is off by a mean of 0.22 eV (2.3%), which passes the limit of 5% that was set beforehand, as do its trends."], "members": [{"member": "RhHF2 (X = F)", "ωB97M-V": 10.95, "PBE0-D3(BJ)": 10.73, "r²SCAN-D4": 10.44, "B2GP-PLYP-D3(BJ)": 10.78, "CCSD(T)": 10.84}, {"member": "RhHCl2 (X = Cl)", "note": "The methods disagree on the spin of RhHCl2: the singlet is lower in B2GP-PLYP-D3(BJ), by up to 0.03 eV. The relaxed RhHCl2 is taken as the triplet in every method.", "ωB97M-V": 10.15, "PBE0-D3(BJ)": 9.82, "r²SCAN-D4": 9.59, "B2GP-PLYP-D3(BJ)": 9.72, "CCSD(T)": 9.94}, {"member": "RhH(OAc)2 (X = OAc, acetato)", "ωB97M-V": 9.28, "PBE0-D3(BJ)": 8.98, "r²SCAN-D4": 8.66, "B2GP-PLYP-D3(BJ)": 9.12}], "agreement": {"margin": 0.05, "all methods": {"on_each_member's_sign": {"agree": 3, "disagree": 0}, "on_each_pair's_order": {"agree": 3, "disagree": 0}}, "PBE0-D3(BJ) against ωB97M-V": {"on_each_member's_sign": {"agree": 3, "disagree": 0}, "on_each_pair's_order": {"agree": 3, "disagree": 0}, "mean_difference": -0.283, "mean_absolute_difference_as_percent_of_the_mean_size": 2.8, "mean_absolute_difference_in_changes_between_members_as_percent_of_their_mean_size": 6.6}, "r²SCAN-D4 against ωB97M-V": {"on_each_member's_sign": {"agree": 3, "disagree": 0}, "on_each_pair's_order": {"agree": 3, "disagree": 0}, "mean_difference": -0.563, "mean_absolute_difference_as_percent_of_the_mean_size": 5.6, "mean_absolute_difference_in_changes_between_members_as_percent_of_their_mean_size": 6.6}, "B2GP-PLYP-D3(BJ) against ωB97M-V": {"on_each_member's_sign": {"agree": 3, "disagree": 0}, "on_each_pair's_order": {"agree": 3, "disagree": 0}, "mean_difference": -0.253, "mean_absolute_difference_as_percent_of_the_mean_size": 2.5, "mean_absolute_difference_in_changes_between_members_as_percent_of_their_mean_size": 16.2}, "CCSD(T) against ωB97M-V": {"on_each_member's_sign": {"agree": 2, "disagree": 0}, "on_each_pair's_order": {"agree": 1, "disagree": 0}, "mean_difference": -0.16, "mean_absolute_difference_as_percent_of_the_mean_size": 1.5, "mean_absolute_difference_in_changes_between_members_as_percent_of_their_mean_size": 12.5}}}, {"quantity": "the adiabatic ionisation energy, in eV", "methods_and_checks": ["Single points in PySCF, in a triple-zeta basis with diffuse functions (quadruple zeta for CCSD(T)), on ωB97X-D3(BJ) structures, with a shared spin–orbit shift and, unless the value is vertical, zero-point energy. A member may never have been made. Each ion has the lowest form that any start reached. Other isomers weren't searched for, and may lie lower. The check that follows covers only the members that are marked as within it. On 23 measured adiabatic ionisation energies of transition metals' compounds (small oxides, carbonyls, Cp compounds and three monofluorides), ωB97M-V is off by a mean of 0.22 eV (2.9%), which passes the limit of 5% that was set beforehand, as do its trends."], "members": [{"member": "RhHF2 (X = F)", "ωB97M-V": 10.78, "PBE0-D3(BJ)": 10.56, "r²SCAN-D4": 10.33, "B2GP-PLYP-D3(BJ)": 10.61, "CCSD(T)": 10.68}, {"member": "RhHCl2 (X = Cl)", "note": "RhHCl2⁺ has 1 stretched or broken Rh–H bond (3.02 Å) and 1 new Cl–H contact at a bonding distance (1.29 Å). So this value isn't comparable with an intact ion's. The methods disagree on the spin of RhHCl2: the singlet is lower in B2GP-PLYP-D3(BJ), by up to 0.03 eV. The relaxed RhHCl2 is taken as the triplet in every method.", "ωB97M-V": 8.77, "PBE0-D3(BJ)": 8.87, "r²SCAN-D4": 9.17, "B2GP-PLYP-D3(BJ)": 8.88, "CCSD(T)": 8.95}, {"member": "RhH(OAc)2 (X = OAc, acetato)", "ωB97M-V": 8.98, "PBE0-D3(BJ)": 8.68, "r²SCAN-D4": 8.44, "B2GP-PLYP-D3(BJ)": 8.83}], "agreement": {"margin": 0.05, "all methods": {"on_each_member's_sign": {"agree": 3, "disagree": 0}, "on_each_pair's_order": {"agree": 2, "disagree": 1}}, "PBE0-D3(BJ) against ωB97M-V": {"on_each_member's_sign": {"agree": 3, "disagree": 0}, "on_each_pair's_order": {"agree": 2, "disagree": 1}, "mean_difference": -0.14, "mean_absolute_difference_as_percent_of_the_mean_size": 2.2, "mean_absolute_difference_in_changes_between_members_as_percent_of_their_mean_size": 19.9}, "r²SCAN-D4 against ωB97M-V": {"on_each_member's_sign": {"agree": 3, "disagree": 0}, "on_each_pair's_order": {"agree": 2, "disagree": 1}, "mean_difference": -0.197, "mean_absolute_difference_as_percent_of_the_mean_size": 4.9, "mean_absolute_difference_in_changes_between_members_as_percent_of_their_mean_size": 46.8}, "B2GP-PLYP-D3(BJ) against ωB97M-V": {"on_each_member's_sign": {"agree": 3, "disagree": 0}, "on_each_pair's_order": {"agree": 2, "disagree": 0, "too_close_to_tell": 1}, "mean_difference": -0.07, "mean_absolute_difference_as_percent_of_the_mean_size": 1.5, "mean_absolute_difference_in_changes_between_members_as_percent_of_their_mean_size": 13.9}, "CCSD(T) against ωB97M-V": {"on_each_member's_sign": {"agree": 2, "disagree": 0}, "on_each_pair's_order": {"agree": 1, "disagree": 0}, "mean_difference": 0.04, "mean_absolute_difference_as_percent_of_the_mean_size": 1.4, "mean_absolute_difference_in_changes_between_members_as_percent_of_their_mean_size": 13.9}}}, {"quantity": "the adiabatic electron affinity, in eV", "methods_and_checks": ["Single points in PySCF, in a triple-zeta basis with diffuse functions (quadruple zeta for CCSD(T)), on ωB97X-D3(BJ) structures, with a shared spin–orbit shift and, unless the value is vertical, zero-point energy. A member may never have been made. Each ion has the lowest form that any start reached. Other isomers weren't searched for, and may lie lower. The check that follows covers only the members that are marked as within it. On 36 measured adiabatic electron affinities of transition metals' compounds (mostly oxides and carbonyls, with only two halides), ωB97M-V is off by a mean of 0.20 eV (9.8%), which passes the limit of 12% that was set beforehand, as do its trends."], "members": [{"member": "RhHF2 (X = F)", "ωB97M-V": 3.0, "PBE0-D3(BJ)": 2.82, "r²SCAN-D4": 2.69, "B2GP-PLYP-D3(BJ)": 3.0, "CCSD(T)": 2.99}, {"member": "RhHCl2 (X = Cl)", "note": "The methods disagree on the spin of RhHCl2: the singlet is lower in B2GP-PLYP-D3(BJ), by up to 0.03 eV. The relaxed RhHCl2 is taken as the triplet in every method.", "ωB97M-V": 3.59, "PBE0-D3(BJ)": 3.34, "r²SCAN-D4": 3.19, "B2GP-PLYP-D3(BJ)": 3.56, "CCSD(T)": 3.54}, {"member": "RhH(OAc)2 (X = OAc, acetato)", "ωB97M-V": 1.64, "PBE0-D3(BJ)": 1.54, "r²SCAN-D4": 1.41, "B2GP-PLYP-D3(BJ)": 1.58}], "agreement": {"margin": 0.05, "all methods": {"on_each_member's_sign": {"agree": 3, "disagree": 0}, "on_each_pair's_order": {"agree": 3, "disagree": 0}}, "PBE0-D3(BJ) against ωB97M-V": {"on_each_member's_sign": {"agree": 3, "disagree": 0}, "on_each_pair's_order": {"agree": 3, "disagree": 0}, "mean_difference": -0.177, "mean_absolute_difference_as_percent_of_the_mean_size": 6.4, "mean_absolute_difference_in_changes_between_members_as_percent_of_their_mean_size": 7.7}, "r²SCAN-D4 against ωB97M-V": {"on_each_member's_sign": {"agree": 3, "disagree": 0}, "on_each_pair's_order": {"agree": 3, "disagree": 0}, "mean_difference": -0.313, "mean_absolute_difference_as_percent_of_the_mean_size": 11.4, "mean_absolute_difference_in_changes_between_members_as_percent_of_their_mean_size": 8.7}, "B2GP-PLYP-D3(BJ) against ωB97M-V": {"on_each_member's_sign": {"agree": 3, "disagree": 0}, "on_each_pair's_order": {"agree": 3, "disagree": 0}, "mean_difference": -0.03, "mean_absolute_difference_as_percent_of_the_mean_size": 1.1, "mean_absolute_difference_in_changes_between_members_as_percent_of_their_mean_size": 3.1}, "CCSD(T) against ωB97M-V": {"on_each_member's_sign": {"agree": 2, "disagree": 0}, "on_each_pair's_order": {"agree": 1, "disagree": 0}, "mean_difference": -0.03, "mean_absolute_difference_as_percent_of_the_mean_size": 0.9, "mean_absolute_difference_in_changes_between_members_as_percent_of_their_mean_size": 6.8}}}, {"quantity": "the peak of the total cross section for ionisation by electrons, in Å²", "methods_and_checks": ["The binary-encounter-Bethe (BEB) model, on PySCF's Hartree–Fock orbitals with its threshold moved to DFT's ionisation energy, or on G₀W₀'s levels from ωB97X-D3(BJ). Both have core potentials beyond Ne. On 1 measured peak cross section of a transition metal's compound, BEB on Hartree–Fock's levels is off by 0.30 Å² (2.0%), but that is too few to judge."], "members": [{"member": "RhHF2 (X = F)", "BEB on Hartree–Fock's levels": 6.54, "BEB on G₀W₀'s levels": 8.13}, {"member": "RhHCl2 (X = Cl)", "note": "The methods disagree on the spin of RhHCl2: the singlet is lower in B2GP-PLYP-D3(BJ), by up to 0.03 eV. The relaxed RhHCl2 is taken as the triplet in every method.", "BEB on Hartree–Fock's levels": 10.8, "BEB on G₀W₀'s levels": 12.8}, {"member": "RhH(OAc)2 (X = OAc, acetato)", "BEB on Hartree–Fock's levels": 18.4, "BEB on G₀W₀'s levels": 22.4}], "agreement": {"BEB on G₀W₀'s levels against BEB on Hartree–Fock's levels": {"on_each_member's_sign": {"agree": 3, "disagree": 0}, "on_each_pair's_order": {"agree": 3, "disagree": 0}, "mean_difference": 2.53, "mean_absolute_difference_as_percent_of_the_mean_size": 21.2, "mean_absolute_difference_in_changes_between_members_as_percent_of_their_mean_size": 20.3}}}, {"quantity": "the mean static electronic polarisability, in Å³", "methods_and_checks": ["ωB97M-V without its VV10 term, in PySCF, with all electrons in x2c-TZVPPall and diffuse functions. The polarisability is the electronic part alone, from the dipole in small static fields. The check that follows covers only the members that are marked as within it. On 16 measured polarisabilities (of hydrides, halides, three metallocenes and OsO4), ωB97M-V is off by a mean of 0.31 Å³ (3.6%), which passes the limit of 6% that was set beforehand, as do its trends."], "members": [{"member": "RhHF2 (X = F)", "ωB97M-V": 5.2}, {"member": "RhHCl2 (X = Cl)", "note": "The methods disagree on the spin of RhHCl2: the singlet is lower in B2GP-PLYP-D3(BJ), by up to 0.03 eV. The relaxed RhHCl2 is taken as the triplet in every method.", "ωB97M-V": 10.5}, {"member": "RhH(OAc)2 (X = OAc, acetato)", "ωB97M-V": 14.3}]}]}